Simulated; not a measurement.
{"formula": "Mg12In3Sn", "space_group": "P4/mmm", "property": "electric field gradients and quadrupole couplings", "method": {"name": "r²SCAN", "program": "dft", "known_error": "In our tests on 74 crystals, 83 quadrupole couplings of various elements lay typically 10% from the measured ones, and within 25% four times in five, though small ones can be far off."}, "notes": ["Spin–orbit coupling is left out, which can move the gradients at and beside In and Sn. In our tests it moved some heavy elements' by next to nothing, and Bi's in Bi₂Se₃ by over half."], "caution": "Some of these results are doubtful; see the notes after them.", "values": {"sites": null}, "structure": {"cell": {"a": 4.456, "c": 17.894}, "sites": [["Mg", "1a", 0, 0, 0], ["Mg", "1b", 0, 0, 0.5], ["Mg", "2g", 0, 0, 0.2502], ["Mg", "4i", 0, 0.5, 0.1252], ["Mg", "4i", 0, 0.5, 0.3743], ["In", "1c", 0.5, 0.5, 0], ["In", "2h", 0.5, 0.5, 0.2495], ["Sn", "1d", 0.5, 0.5, 0.5]], "relaxed_in": "r²SCAN", "starting_structure": "a calculated one from the Alexandria database"}, "ground_state": {"method": "r²SCAN", "program": "dft", "energy_above_hull_meV_per_atom": 14, "magnetic_order": "none"}, "notes_on_the_results": {"notes": ["The gradients are for atoms at rest. Vzz is the tensor's principal value of largest size, in 10²¹ V/m², and η its asymmetry. C_Q is the size of eQVzz/h, for ¹¹⁵In, which has spin 9/2 and Q = +772 mb (Stone, IAEA, INDC(NDS)-0833, 2021). A site's number counts its element's sites in the structure's order. None is given as a value, since a gradient at In didn't settle.", "The gradient at In1 didn't settle, since its Vzz of about −0.29 changes by 0.47 on a coarser mesh of k-points.", "At In2, Vzz = −0.95 along c and η = 0, so ¹¹⁵In has C_Q = 17.8 MHz and its highest NQR line at 2.97 MHz. A coarser mesh of k-points changes it by 17%.", "By Löwdin's projections, In2's p orbital along the axis of Vzz holds 1.22 electrons, and the two across it 1.20 each on average. These counts move charge from anions to cations, so they compare only between sites with like neighbours, and to about 0.03 electron. In our tests an imbalance of under 0.2 electron followed the gradient poorly.", "Vzz at other sites: Mg1 −0.22, Mg2 −0.33, Mg3 −0.13, Mg4 −0.15, Mg5 −0.24, Sn +2.47. Vzz at Sn is unsure, since it changes much with the k-points.", "At another element's site that isn't called unsure, a coarser mesh of k-points may change the gradient by up to a quarter, or by 0.04 × 10²¹ V/m² where it is small."]}, "run_times": {"this_property": ["r²SCAN single point with electric field gradients (16 atoms, 588 k-points): 12 s on 16 vCPUs (AMD EPYC).", "r²SCAN single point with electric field gradients (16 atoms, 256 k-points): 26 s on 4 vCPUs (AMD EPYC).", "r²SCAN single point (16 atoms, 676 k-points): 26 s on 16 vCPUs (AMD EPYC).", "Together these used 12 vCPU-minutes."]}}